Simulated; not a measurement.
{"formula": "LiBr", "space_group": "Fm-3m", "property": "refractive index and optical absorption", "method": {"name": "r²SCAN by independent particles, moved to HSE06's gap, without excitons, local fields, phonons or spin–orbit coupling", "program": "dft", "known_error": "In our tests on 54 crystals with direct gaps over 1.2 eV, it missed the refractive index measured below the gap by 3% on average, while Abbe numbers were about a quarter too high, and absorption near the edge was often only half the measured."}, "notes": ["The onsets rest on HSE06's gap, which is too narrow in such halides, and leave out excitons, which lower a real edge and so take back part of that error. In our tests on five, that gap lay from 1.5 eV under the measured edge of absorption to 0.3 above it.", "The remaining notes are on the crystal's structure and ground state.", "A real form can lie above another if it is made at high pressure or temperature. DFT can also misrank two forms, as r²SCAN puts rutile above anatase, and hcp Co above bcc.", "The gap of a halide in r²SCAN is typically 25 to 35% too narrow, by our tests."], "caution": "Some of these results are doubtful; see the notes after them.", "structure": {"cell": {"a": 5.48}, "sites": [["Li", "4a", 0, 0, 0], ["Br", "4b", 0.5, 0.5, 0.5]], "relaxed_in": "r²SCAN", "starting_structure": "a measured one from the Crystallography Open Database"}, "values": {"refractive_index_at_long_wavelengths": 1.82, "electronic_permittivity": 3.32, "refractive_index_at_589_nm": 1.85, "abbe_number": 38, "onset_of_direct_absorption_at_1_per_μm_eV": 6.22, "onset_above_band_gap_eV": 0.01, "onset_of_direct_absorption_at_10_per_μm_eV": 6.89, "direct_absorption_at_589_nm_per_μm": 0, "efficiency_of_an_ideal_solar_cell_0.5_μm_thick_by_direct_absorption_percent": 0.0}, "measured": ["The measured optical gap is 7.2 eV, at an unstated temperature, from the lowest absorption peak, taken here to be of the form with space group Fm-3m (quoted by Onishi and Fu, arXiv:2406.06783, 2024).", "The measured electronic permittivity is 3.17 (quoted by Onishi and Fu, arXiv:2406.06783, 2024).", "The measured refractive index is 1.784, for light of 589 nm, by the immersion method (quoted by Li, Journal of Physical and Chemical Reference Data, 1976).", "A measured optical gap includes the effect of vibrations, which usually narrow it, by as much as 1 eV in the widest gaps. The exciton's binding lowers it too, and only some calculations include that. It can lie above a calculated one where the gap is indirect or forbidden, or where it is read from a Tauc plot, which depends on the kind of transition that is assumed.", "An index that is measured with visible or near-infrared light lies above its long-wavelength limit, and the more so the nearer the light is to the gap.", "Measured: electronic permittivity 3.17.", "Measured: electronic permittivity 3.16 (NaCl structure, 290 K).", "Measured: refractive index 1.784 (cubic, at 589 nm).", "Measured: refractive index 1.784 (at 589.3 nm).", "Measured: refractive index 1.784 (at 589 nm, 298 K)."], "ground_state": {"method": "r²SCAN", "program": "dft", "energy_above_hull_meV_per_atom": 7, "magnetic_order": "none"}, "notes_on_the_results": {"notes": ["Every transition is moved up by 0.34 eV, which makes the least direct gap 6.21 eV, as in HSE06. That is also its band gap.", "The transition across r²SCAN's least direct gap, at Γ, is allowed: its Kane energy 2|p|²/m is 12.73 eV, as a mean over polarisations. That is summed over the 3 transitions within about 0.03 eV of the lowest.", "Up to 13 eV, the mean ε₂, smoothed, has peaks of 9.8 at 8.7 eV and 8.1 at 9.7 eV.", "Spin–orbit coupling, which is left out, narrows the least direct gap by 0.19 eV, and may move the onsets by as much.", "The remaining notes are on the crystal's structure and ground state.", "The crystal lies 7 meV per atom above another structure of this formula, one from the Materials Project in space group P6_3mc.", "The competing phase LiBr in space group P6_3mc has its ions in tetrahedra, and isn't the usual form, which is rock salt."]}, "run_times": {"this_property": ["HSE06 single point with band energies (2 atoms, 5×5×5 k-mesh, bands at 2 k-points): 5 s on 16 vCPUs (AMD EPYC).", "r²SCAN single point with independent-particle optics, 2 runs (2 atoms, 7×7×7 k-mesh): 2 s (1 k-point for the optics, 6 empty bands) and 3 s (10 empty bands) on 4 vCPUs (AMD EPYC).", "Together these used 1.7 vCPU-minutes."]}}